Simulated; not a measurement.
{"property": "migration barrier of a dopant or an impurity", "host": "ZrN", "host_structure": "rock-salt", "guest": "Pt", "defect": "Pt on a site of Zr, paired with a vacancy of Zr", "definition": "The highest point of the lowest path that was found on which the guest can travel without end in at least one direction, counted from the defect's lowest form (a form is a relaxed local minimum). As for diffusion in equilibrium, the path needn't pass through that form, though a guest that starts there has to get out of it first. Only paths on which the vacancy stays within 4.6 Å of the guest's site count, so the path has any way that the vacancy needs round the guest as well as their exchange. At most one host atom may be on a site of another element, and it has to stay near the guest. It leaves out the energy to form the vacancy.", "method": "Plane-wave PAW DFT in our DFT code, on the host's r²SCAN lattice, with the supercell fixed and all atoms free. Forms were relaxed from many starts and joined by climbing-image elastic bands, in r²SCAN at 420 eV, in 128 sites with 2×2×2 k-points. In all it took 25 relaxations and 59 bands in r²SCAN. r²SCAN's barrier is from single points on the deciding structures, at 520 eV with 4×4×4 k-points. It has no spin polarisation. There is no zero-point, thermal, spin–orbit or added dispersion term.", "known_errors": "r²SCAN missed 10 measured activation energies of solutes in Cu and Al by 0.23 eV on average (at worst 0.56 too low). No other host was checked. The search can miss a lower form or path. A second one, with other random starts and twice the effort, moved 3 of 97 barriers by over 0.1 eV. VASP, on the same structures, came within 0.02 eV of 18 r²SCAN barriers of closed-shell defects in hosts with a gap, on average, and 0.11 at worst.", "migration_barrier_eV": {"r2SCAN": 3.28}, "r2SCAN_barrier_is_for_travel": "in all three dimensions", "highest_hop_in_which_the_guest_moves": {"top_over_the_lowest_form_eV": {"r2SCAN": 3.28}, "top_over_its_own_lower_end_in_r2SCAN_as_relaxed_eV": 3.28}, "directions": {"about": "These are r²SCAN's as relaxed, and those by extent count from form A. Directions and planes are in the conventional cell, and stand for their equivalents, which together may span more dimensions than one path does. All but the lowest had a lighter search, and so are upper bounds.", "r2SCAN_barriers_by_extent_of_travel_eV": {"in all three dimensions": 3.28}}, "path": {"about": "Structures and energies here are r²SCAN's as relaxed, before the final single points, and energies count from form A. A letter stands for all of a form's copies by symmetry, and a hop may be taken either way. Up to five of the lowest forms are listed, with those on the path. Other atoms than those named may lie well off their sites.", "forms": {"A": {"r2SCAN_energy_eV": 0.0, "is": "Pt between the sites, which leaves two sites empty, 3.2 Å apart. Nearest to the guest are 2 N at 1.99 Å."}, "B": {"r2SCAN_energy_eV": 0.53, "is": "Pt 0.7 Å from a site of Zr, with a site of Zr empty 4.6 Å from its own. Nearest to the guest are 1 N at 2.02 Å and 1 N at 2.52 Å."}, "C": {"r2SCAN_energy_eV": 0.98, "is": "Pt 0.7 Å from a site of Zr, with a site of Zr empty 3.2 Å from its own. Nearest to the guest are 2 N at 2.04 to 2.12 Å."}, "D": {"r2SCAN_energy_eV": 1.15, "is": "Pt 0.8 Å from a site of Zr, with a site of Zr empty 3.2 Å from its own. Nearest to the guest are 2 N at 2.08 Å and 2 N at 2.57 Å."}, "E": {"r2SCAN_energy_eV": 2.91, "is": "Pt 0.7 Å from a site of N, with a site of Zr empty 2.3 Å from its own, and a host atom on another element's site. Nearest to the guest are 1 N at 2.09 Å and 2 Zr at 2.56 Å."}, "F": {"r2SCAN_energy_eV": 3.08, "is": "Pt 0.8 Å from a site of Zr, with a site of Zr empty 3.2 Å from its own. Nearest to the guest are 2 N at 2.04 to 2.06 Å and 1 N at 2.48 Å."}}, "hops": [{"hop": 1, "between": ["A", "A"], "largest_moves": "Pt by 0.9 Å", "r2SCAN_energies_along_it_eV": [0.0, 0.05, 0.09, 0.04, 0.01]}, {"hop": 2, "between": ["A", "F"], "largest_moves": "Pt by 1.8 Å and Zr by 1.7 Å", "r2SCAN_energies_along_it_eV": [0.0, 0.35, 0.73, 0.96, 1.09, 1.66, 2.83, 3.28, 3.08], "is_the_highest": true}, {"hop": 3, "between": ["F", "F"], "largest_moves": "Pt by 0.7 Å", "r2SCAN_energies_along_it_eV": [3.08, 3.13, 3.1, 3.13, 3.08]}], "a_sequence_of_hops_that_repeats": [1, 2, 3, 2], "at_the_highest_saddle": "Nearest to the guest are 2 N at 2.06 to 2.08 Å and 1 N at 2.51 Å."}, "r2SCAN_as_relaxed_by_sites_in_the_supercell_eV": {"128": 3.28}, "structures": {"about": "The cells are the host's r²SCAN ones. The atoms are those within 4.5 Å of the guest, in Å from it, as r²SCAN relaxed them. The saddle needn't lie beside the lowest form.", "space_group": "Fm-3m (225)", "conventional_cell_ang": [[4.586, 0.0, 0.0], [0.0, 4.586, 0.0], [0.0, 0.0, 4.586]], "supercell_ang": [[0.0, 9.172, 9.172], [9.172, 0.0, 9.172], [9.172, 9.172, 0.0]], "lowest_form": ["Pt 0.00 0.00 0.00", "N 1.69 -1.05 -0.01", "N -1.05 1.69 -0.01", "N -0.87 -0.87 2.44", "N -0.87 -0.87 -2.45", "Zr -0.79 1.43 2.24", "Zr 1.43 -0.79 2.24", "Zr -0.78 1.43 -2.25", "Zr 1.43 -0.79 -2.25", "N 1.48 1.48 2.43", "N 1.48 1.48 -2.44", "N -0.86 -3.25 0.00", "N -3.25 -0.86 0.00", "Zr -3.17 1.38 0.00", "Zr 1.38 -3.17 0.00", "Zr -0.79 3.78 -0.01", "Zr 3.78 -0.79 -0.01", "Zr -3.09 -0.84 2.25", "Zr -0.84 -3.09 2.25", "Zr -3.09 -0.84 -2.26", "Zr -0.84 -3.09 -2.26", "N 1.46 3.84 0.00", "N 3.84 1.45 0.00", "N -3.11 1.45 2.28", "N 1.45 -3.11 2.28", "N -3.11 1.45 -2.29", "N 1.45 -3.11 -2.29", "Zr -3.08 -3.09 -0.01", "N -0.83 3.73 2.29", "N 3.73 -0.84 2.29", "N -0.84 3.73 -2.29", "N 3.73 -0.84 -2.29"], "highest_saddle": ["Pt 0.00 0.00 0.00", "N 0.03 -0.64 1.96", "N 0.03 1.97 -0.67", "N -2.32 -0.59 -0.76", "N 2.46 -0.57 -0.60", "Zr 0.02 1.87 1.84", "Zr -2.24 -0.59 1.63", "Zr 2.30 -0.52 1.70", "Zr -2.25 1.76 -0.57", "Zr 2.29 1.73 -0.55", "Zr -0.64 -2.19 -1.90", "N -0.02 -0.48 -2.96", "N 0.25 -3.09 -0.36", "Zr -0.01 -2.83 1.73", "N -2.27 1.75 1.74", "Zr 0.03 1.77 -2.88", "N 2.31 1.79 1.74", "Zr 2.28 -0.56 -2.82", "Zr 2.38 -2.82 -0.56", "Zr -2.44 -0.38 -2.96", "N 2.31 -2.82 1.74", "N -2.26 -2.81 1.81", "N 2.30 1.75 -2.84", "N -2.27 1.82 -2.86", "Zr 0.00 -0.53 4.10", "Zr 0.01 4.13 -0.56", "N 0.01 1.79 4.05", "N 0.02 4.07 1.76"]}, "warnings_in_any_run_including_those_set_aside": {"cutoff_below_recommended": "The cutoff of 420 eV is below the recommended 500 eV.", "changed_orbitals": "An atom's p, d or f electrons moved to other orbitals or atoms between two SCF runs.", "neb_end_point": "The last end point is at least 0.605 eV higher than another geometry on the same side of the energy maximum, so the barrier from this end point is underestimated."}, "run_times": ["a stretch of the search, which is many r²SCAN relaxations and elastic bands, in our DFT code, 7 runs (127 atoms): 4,006 to 6,861 s each on 16 vCPUs (AMD EPYC).", "r²SCAN single point, at the higher cutoff and on the finer mesh, in our DFT code, 5 runs (127 atoms): 295 to 616 s each on 16 vCPUs (AMD EPYC)."]}